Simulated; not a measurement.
{"formula": "La6Ru2IrAu", "space_group": "R3", "property": "Mössbauer parameters", "of": {"nucleus": "99Ru"}, "method": {"name": "r²SCAN", "program": "dft", "known_error": "In our tests its isomer shifts missed 11 measured ones by 0.06 mm/s on average, of a range of 1.9."}, "notes": ["The parameters are for atoms at rest. Velocities are for the γ ray of 89.4 keV. The coupling is eQVzz, for the excited level's tabulated quadrupole moment Q of +231 mb (Stone, IAEA, INDC(NDS)-0833, 2021). A site's number counts its element's sites in the structure's order.", "The isomer shift is against Ru metal, from the density at the nucleus by a straight line that is fitted to the measured shifts of 11 sites. Four of those are complex ions, which we calculated in salts of our own choice. We haven't compared this nucleus's calculated couplings with measured ones.", "Spin–orbit coupling is left out, which can move the gradients at and beside Ir and Au. In our tests it moved some heavy elements' by next to nothing, and Bi's in Bi₂Se₃ by over half."], "structure": {"cell": {"a": 7.275, "c": 19.998}, "sites": [["La", "9b", -0.0001, 0.6367, 0], ["La", "9b", 0.0126, 0.3442, 0.5054], ["Ru", "3a", 0, 0, 0.2553], ["Ru", "3a", 0, 0, 0.7602], ["Ir", "3a", 0, 0, 0.5827], ["Au", "3a", 0, 0, 0.0808]], "relaxed_in": "r²SCAN", "starting_structure": "a calculated one from the Alexandria database"}, "values": {"sites": {"Ru1": {"isomer_shift_mm_per_s": 0.25, "quadrupole_coupling_mm_per_s": -0.18, "Vzz_1e21_V_per_m2": -2.35, "asymmetry": 0, "Vzz_axis": "along c"}, "Ru2": {"isomer_shift_mm_per_s": 0.17, "quadrupole_coupling_mm_per_s": -0.06, "Vzz_1e21_V_per_m2": -0.79, "asymmetry": 0, "Vzz_axis": "along c"}}, "mean_isomer_shift_mm_per_s": 0.21}, "ground_state": {"method": "r²SCAN", "program": "dft", "energy_above_hull_meV_per_atom": 77, "magnetic_order": "none"}, "notes_on_the_results": {"notes": ["By Löwdin's projections, Ru1's d orbitals hold 7.61 electrons, and dxy + dx²−y² − (dxz + dyz)/2 − dz² is +0.02, with z along the axis of Vzz; Ru2's d orbitals hold 7.61 electrons, and dxy + dx²−y² − (dxz + dyz)/2 − dz² is +0.06, with z along the axis of Vzz. These counts move charge from anions to cations, so they compare only between sites with like neighbours, and to about 0.03 electron. A positive imbalance makes Vzz more positive, but uneven p orbitals, which aren't counted, often outweigh it."]}, "run_times": {"this_property": ["r²SCAN single point with electric field gradients, 2 runs (10 atoms): 38 s (9×9×9 k-mesh) and 49 s (11×11×11 k-mesh) on 16 vCPUs (AMD EPYC).", "r²SCAN single point (10 atoms, 324 k-points): 25 s on 16 vCPUs (AMD EPYC).", "Together these used 30 vCPU-minutes."]}}